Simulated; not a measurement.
{"material": "amorphous Ga₈Se₉₂", "family": "selector and phase-change alloys", "design": {"base": "Se", "second": "Ga", "second_percent": 8, "third": null, "third_percent": 0, "fourth": null, "fourth_percent": 0}, "nominal_atomic_percent": {"Ga": 8.0, "Se": 92.0}, "method": "One cell of this glass, which learned potentials quenched from the melt and DFT then relaxed. One cell's values scatter about the glass's. The melts were cooled under a load, which was chosen to bring six trial glasses near their measured densities. So fast a quench leaves more disorder than a real glass has, and the composition may really crystallise or unmix. VASP then calculated the cells in r²SCAN+rVV10 at one k-point, without spin. A cell counts as relaxed if no force is over 0.15 eV/Å. A learned potential proposes how the ions follow a strain or a field, and directions in which it slides are pinned. That can leave one cell's modulus a fifth too high. The moduli are Voigt's averages, an upper bound. Neighbours are counted within 0.4 Å of the sum of their covalent radii but not across four-membered rings, and their means are over the atoms. The mean bond length averages each kind of bond's median. The formation energy is from the elements' crystals and molecules, whose runs had their own cutoff and k-meshes, with no correction. The electrons' responses are plain r²SCAN's. The spectrum is of independent electrons on a finer mesh, with the empty bands raised by HSE06's shift. Tauc's line is fitted where α is 100,000 to 400,000 per cm. The index is at 1550 nm, from that spectrum alone. The index leaves out the defects' absorption, below the Tauc gap or under 0.25 eV in r²SCAN. A nearly gapless cell's index can be a fifth from the others'.", "check_against_measurements": {"summary": "Against measurements on chalcogenide films and glasses, this method's mean error, and its root-mean-square error in a change, were: density 3% low and 4% (32 cases, and 1 with no value); Young's modulus 14% low and 20% (32 cases); index 7% high and 11% (18 cases); dielectric constant κ 4% high and 24% (8 cases, and 2 with no value); Tauc gap 22% low and 29% (27 cases). Over amorphous materials of all sorts, they were 1% high and 2% for 50 bond lengths, and 1% high and 13% for 53 coordination numbers. Between like materials the Tauc gap did no better than predicting no change. There were too few cases to judge dielectric constant κ. No formation energy or thermal conductivity was compared.", "properties": {"density": {"bar": "met", "least_change_taken_as_resolved": "10%"}, "Young's modulus": {"bar": "missed, with an error in a change of 20%, against a bar of 13% and 44% for predicting no change", "least_change_taken_as_resolved": "22%"}, "refractive index": {"bar": "missed, with an error in a change of 11%, against a bar of 3.5% and 22% for predicting no change", "least_change_taken_as_resolved": "13%"}, "mean bond length": {"bar": "missed, with an error in a change of 2.7% among films, against a bar of 2% and 22% for predicting no change", "least_change_taken_as_resolved": "4%"}, "mean coordination number": {"bar": "missed, with an error in a change of 13% (15% among films), against a bar of 10% and 69% for predicting no change", "least_change_taken_as_resolved": "17%"}}, "failed": {"Tauc gap, between like materials": "an error in a change of 29%, against a bar of 9% and 24% for predicting no change"}}, "atoms_in_the_cell": {"Ga": 8, "Se": 92}, "density_g_per_cm3": 4.308, "youngs_modulus_gpa": 13.428, "mean_coordination": 2.2, "mean_bond_length_angstrom": 2.378, "formation_energy_ev_per_atom": -0.036, "refractive_index": 2.652, "tauc_gap_ev": 1.314, "bulk_modulus_gpa": 11.224, "shear_modulus_gpa": 5.162, "hse06_gap_between_levels_at_gamma_ev": 0.333, "failures": ["It gave no response to a field. Its gap in r²SCAN is under 0.25 eV, which is too narrow for a finite field."], "structure_from_the_learned_potential": {"cubic_cell_side_angstrom": 14.442, "positions_angstrom": {"Ga": [[11.469, 8.445, 13.371], [12.294, 1.396, 14.127], [8.604, 9.601, 0.97], [9.944, 14.36, 11.961], [8.764, 6.188, 0.277], [11.587, 4.787, 0.723], [7.705, 8.203, 12.13], [8.677, 2.805, 13.519]], "Se": [[11.551, 0.392, 1.765], [7.654, 3.571, 8.11], [6.769, 1.871, 4.165], [1.293, 6.996, 12.127], [13.35, 3.301, 7.707], [2.394, 2.177, 13.4], [4.029, 12.013, 7.959], [3.545, 5.437, 9.871], [9.449, 4.007, 6.647], [9.082, 13.621, 14.053], [13.69, 11.829, 2.568], [13.545, 14.287, 12.768], [2.806, 5.55, 1.0], [2.581, 8.989, 12.67], [4.048, 7.969, 4.283], [0.779, 0.599, 5.651], [6.726, 6.59, 13.632], [5.478, 13.871, 7.984], [9.045, 7.575, 2.15], [8.582, 7.308, 10.087], [6.597, 5.339, 3.647], [5.104, 2.283, 2.62], [14.315, 5.909, 3.028], [5.998, 12.246, 3.228], [6.363, 6.86, 9.428], [12.542, 11.368, 0.544], [5.183, 8.977, 6.11], [6.135, 12.114, 0.888], [1.723, 7.071, 6.788], [12.034, 6.272, 2.593], [3.159, 5.653, 12.234], [5.479, 4.949, 5.587], [5.347, 8.973, 9.494], [4.676, 1.244, 13.631], [0.737, 6.608, 0.906], [3.872, 0.282, 3.274], [1.773, 0.192, 2.321], [10.973, 12.449, 6.503], [4.382, 11.185, 5.785], [4.418, 3.288, 9.903], [2.862, 1.95, 8.693], [9.464, 11.378, 2.346], [12.996, 8.849, 11.547], [11.659, 12.706, 8.841], [2.885, 11.36, 1.633], [5.882, 7.591, 2.948], [6.192, 9.801, 0.537], [0.755, 11.449, 10.746], [8.005, 10.442, 7.465], [8.957, 10.671, 9.635], [10.405, 6.033, 7.228], [5.767, 9.616, 11.745], [8.994, 3.18, 10.03], [14.405, 4.487, 9.487], [7.51, 0.892, 0.009], [9.167, 7.383, 5.673], [12.931, 0.961, 5.161], [9.677, 1.094, 5.151], [12.039, 1.744, 8.776], [3.318, 4.07, 4.931], [13.386, 8.734, 5.292], [9.27, 3.962, 1.15], [8.967, 13.621, 6.349], [9.847, 9.517, 6.31], [5.013, 0.335, 11.533], [13.417, 3.424, 0.155], [0.914, 10.241, 2.531], [12.007, 7.433, 9.961], [7.647, 4.141, 11.773], [12.584, 5.28, 10.714], [2.274, 4.809, 6.886], [12.319, 9.046, 1.075], [7.608, 12.337, 10.515], [10.729, 2.16, 12.409], [13.226, 10.384, 6.996], [8.489, 0.073, 10.105], [0.865, 11.47, 7.173], [4.218, 1.135, 6.972], [1.858, 13.458, 10.898], [12.889, 1.951, 3.031], [13.4, 14.206, 8.663], [10.754, 6.147, 13.256], [2.031, 13.134, 0.48], [7.782, 10.805, 3.85], [8.682, 0.871, 3.045], [4.062, 12.648, 11.429], [0.954, 10.593, 12.972], [9.412, 9.732, 13.083], [1.196, 12.777, 5.211], [13.802, 6.812, 6.507], [2.348, 3.184, 1.036], [11.849, 12.867, 11.936]]}}, "structure_relaxed_by_dft": {"cubic_cell_side_angstrom": 14.448, "positions_angstrom": {"Ga": [[11.52, 8.447, 13.231], [12.287, 1.506, 14.107], [8.779, 9.693, 0.926], [9.965, 14.308, 12.029], [8.807, 6.234, 0.347], [11.628, 4.853, 0.742], [7.679, 8.231, 12.177], [8.688, 2.703, 13.703]], "Se": [[11.645, 0.415, 1.743], [7.164, 3.772, 8.378], [6.917, 2.093, 4.021], [1.028, 6.909, 12.047], [13.296, 3.374, 7.527], [2.278, 2.098, 13.51], [4.102, 12.08, 7.982], [4.107, 5.505, 10.339], [9.029, 3.866, 6.896], [9.163, 13.553, 14.149], [13.813, 11.802, 2.605], [13.56, 14.159, 13.059], [2.889, 5.322, 1.344], [2.048, 8.93, 12.964], [3.697, 8.077, 4.375], [0.97, 0.582, 5.601], [6.747, 6.606, 13.681], [5.485, 13.962, 8.089], [9.13, 7.673, 2.16], [8.524, 7.28, 10.088], [6.31, 5.606, 3.341], [5.156, 2.423, 2.569], [14.236, 5.653, 3.24], [6.311, 12.48, 3.13], [6.55, 7.228, 8.881], [12.582, 11.41, 0.576], [5.254, 9.097, 5.907], [5.923, 12.15, 0.775], [1.917, 7.198, 7.295], [12.068, 6.327, 2.615], [2.992, 5.719, 12.431], [5.479, 5.21, 5.396], [5.354, 9.186, 9.441], [4.522, 1.167, 13.758], [0.92, 6.559, 1.335], [4.085, 0.315, 3.251], [1.96, 0.005, 2.381], [11.015, 12.407, 6.311], [4.801, 11.39, 5.783], [4.39, 3.174, 10.321], [2.894, 2.048, 8.84], [9.717, 11.375, 2.357], [12.867, 8.799, 11.255], [11.736, 12.697, 8.575], [2.974, 11.114, 1.565], [5.12, 7.709, 2.637], [6.346, 9.893, 0.491], [0.759, 11.398, 10.462], [8.094, 10.327, 7.269], [9.007, 10.626, 9.45], [10.323, 5.764, 7.19], [5.698, 9.561, 11.736], [8.519, 3.151, 10.219], [14.206, 4.502, 9.432], [7.527, 0.753, 0.112], [9.327, 7.22, 5.573], [13.132, 0.82, 5.085], [9.75, 1.071, 5.12], [11.891, 1.83, 8.498], [3.258, 4.247, 5.118], [13.671, 8.535, 5.296], [9.3, 3.987, 1.222], [8.999, 13.6, 6.278], [9.976, 9.359, 6.202], [4.973, 0.235, 11.665], [13.451, 3.512, 0.086], [0.936, 10.14, 2.609], [11.668, 7.338, 9.858], [7.303, 3.938, 12.085], [12.299, 5.158, 10.584], [2.579, 4.941, 7.229], [12.487, 9.063, 0.9], [7.619, 12.225, 10.398], [10.667, 2.161, 12.403], [13.393, 10.443, 6.684], [8.515, 14.434, 10.147], [1.038, 11.464, 7.005], [4.249, 1.264, 7.089], [1.723, 13.458, 10.725], [13.115, 1.867, 2.955], [13.345, 14.353, 8.521], [10.74, 6.154, 13.26], [2.163, 12.975, 0.52], [7.832, 10.819, 3.675], [8.717, 0.786, 3.022], [3.846, 12.65, 11.519], [0.517, 10.626, 12.763], [9.459, 9.739, 12.981], [1.465, 12.789, 5.081], [14.036, 6.983, 6.993], [2.263, 3.018, 1.208], [11.956, 12.949, 11.837]]}}, "run_times": ["melt and quench on a learned NEP in LAMMPS, and an anneal on PET-MAD-S 1.6, 6 runs (100 atoms): 959 to 1,429 s each on 4 vCPUs (AMD EPYC).", "r²SCAN+rVV10 relaxation in VASP, 6 runs (100 atoms): 1,354 to 2,696 s each on 16 vCPUs (AMD EPYC).", "a step, with no result, 4 runs: 105 to 142 s each on 16 vCPUs (AMD EPYC, Intel Xeon).", "r²SCAN+rVV10 elastic constants in VASP, 6 runs (100 atoms): 1,281 to 1,993 s each on 16 vCPUs (AMD EPYC).", "HSE06 levels in VASP, 4 runs (100 atoms): 279 to 1,751 s each on 16 vCPUs (AMD EPYC).", "r²SCAN optical spectrum in VASP, 4 runs (100 atoms): 432 to 1,238 s each on 16 vCPUs (AMD EPYC, Intel Xeon)."]}